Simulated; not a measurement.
{"formula": "Ca2LaTaN4", "space_group": "Pmn2_1", "property": "effective masses", "method": {"name": "r²SCAN without spin–orbit coupling or phonons, as the bare bands' conductivity masses, averaged over each edge's carriers at 300 K", "program": "The DFT code and BoltzTraP2 26.3.1", "known_error": "In our tests against HSE06 with spin–orbit coupling, r²SCAN's mean masses were 8% off for the electrons of 12 semiconductors and 13% off for the holes of nine, which were mostly too light."}, "notes": ["A carrier's mass is the harmonic mean over directions.", "The distance to the next band is the least at one k-point, among the states within 0.1 eV of the edge.", "Coordinates of k are in the reciprocal axes of the conventional cell.", "The remaining notes are on the crystal's structure and ground state.", "The gap in r²SCAN is typically 20 to 30% too narrow, by our tests."], "values": {"electron_mass_mₑ": 1.1, "electron_masses_by_direction_mₑ": {"along c": 0.59, "along a": 1.8, "along b": 1.8}, "electron_density_of_states_mass_mₑ": 1.3, "effective_density_of_conduction_states_at_300_K_per_cm3": 3.5e+19, "conduction_bottom_at": "zone-boundary point k = (0, 0.5, 0)", "distance_to_the_next_conduction_band_eV": 0.29, "hole_mass_mₑ": 2.3, "hole_masses_by_direction_mₑ": {"along a": 1.1, "along c": 2.7, "along b": 30}, "hole_density_of_states_mass_mₑ": 3.7, "effective_density_of_valence_states_at_300_K_per_cm3": 1.8e+20, "valence_top_at": "zone-boundary point k = (0, 0.5, 0)", "distance_to_the_next_valence_band_eV": 0.06}, "structure": {"cell": {"a": 7.709, "b": 6.746, "c": 5.414}, "sites": [["Ca", "4b", 0.2468, 0.1661, 0], ["La", "2a", 0, 0.3498, 0.4983], ["Ta", "2a", 0, 0.6813, 0.0288], ["N", "2a", 0, 0.3929, 0.9641], ["N", "2a", 0, 0.6822, 0.3834], ["N", "4b", 0.2187, 0.8173, 0.9446]], "relaxed_in": "r²SCAN", "starting_structure": "a calculated one from the Alexandria database"}, "ground_state": {"method": "r²SCAN", "program": "dft", "energy_above_hull_meV_per_atom": 0, "magnetic_order": "none"}, "run_times": {"this_property": ["r²SCAN single point with band energies, 5 runs (16 atoms, 36 k-points): from 18 s (bands at 45 k-points) to 71 s (bands at 320 k-points) on 16 vCPUs, summing to 2.6 min.", "r²SCAN single point with band energies (16 atoms, 36 k-points, bands at 1 k-point): 14 s on 4 vCPUs (AMD EPYC).", "BoltzTraP2, band interpolation and Boltzmann transport (16 atoms, 8 bands, 463 irreducible k-points): 4 s on 4 vCPUs (Intel Xeon).", "Together these used 42 vCPU-minutes."]}}